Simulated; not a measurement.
{"formula": "ScNbO4", "space_group": "C2/m", "property": "dielectric response", "method": {"name": "r²SCAN perturbation theory, at 0 K", "program": "dft", "known_error": "In our tests against measurements, in r²SCAN, electronic permittivities under 5, in transition metals' compounds, were typically 10% off (4 crystals), and static ones from 20 to 40 were 16% off (20, mostly measured at room temperature)."}, "notes": ["The indices and the reflectance, at normal incidence, hold well below the gap and above the vibrations, and the polarisability is by Clausius and Mossotti's relation. A single permittivity is a mean over directions, and the single index and the reflectance follow from the mean electronic permittivity. The principal indices are listed lowest first, and the birefringence is their spread.", "Tensors have x along a and y in the plane of a and b, and a Born tensor is that of the atom at its site's listed position, with a row for each direction of the field. An element's sites are numbered in the structure's order.", "The listed frequencies are harmonic, at Γ and transverse, with each degenerate set given once. Stability away from Γ wasn't calculated.", "The remaining notes are on the crystal's structure and ground state.", "In a wide-gap oxide of Ti, V, Nb, Ta, Mo or W, the gap in r²SCAN is typically 0 to 15% below the measured edge of absorption, by our tests."], "structure": {"cell": {"a": 12.87, "b": 3.901, "c": 6.855, "beta": 107.11}, "sites": [["Sc", "4i", 0.1982, 0, 0.3022], ["Nb", "4i", 0.1015, 0, 0.7195], ["O", "4i", 0.0517, 0, 0.3658], ["O", "4i", 0.1358, 0, 0.9945], ["O", "4i", 0.25, 0, 0.6445], ["O", "4i", 0.3698, 0, 0.3013]], "relaxed_in": "r²SCAN", "starting_structure": "a calculated one from the Open Quantum Materials Database"}, "values": {"static_permittivity": 21.5, "electronic_permittivity": 4.29, "ionic_permittivity": 17.2, "refractive_index": 2.07, "principal_refractive_indices": [2.005, 2.08, 2.124], "birefringence": 0.119, "reflectance_below_the_gap": 0.122, "electronic_polarisability_Å3_per_formula_unit": 10.3, "static_permittivity_tensor": [[14.6, 0, 0.5], [0, 34.6, 0], [0.5, 0, 15.3]], "electronic_permittivity_tensor": [[4.11, 0, 0.14], [0, 4.51, 0], [0.14, 0, 4.24]], "born_charges_e": [{"site": "Sc", "mean": 4.24, "tensor": [[4.41, 0, -0.39], [0, 3.71, 0], [0.02, 0, 4.59]]}, {"site": "Nb", "mean": 6.19, "tensor": [[5.38, 0, 0.89], [0, 7.35, 0], [0.44, 0, 5.84]]}, {"site": "O1", "mean": -2.57, "tensor": [[-4.37, 0, -0.62], [0, -1.05, 0], [-0.67, 0, -2.29]]}, {"site": "O2", "mean": -2.36, "tensor": [[-0.88, 0, -0.23], [0, -1.1, 0], [-0.05, 0, -5.11]]}, {"site": "O3", "mean": -2.64, "tensor": [[-2.65, 0, 0.36], [0, -3.23, 0], [0.25, 0, -2.02]]}, {"site": "O4", "mean": -2.87, "tensor": [[-1.9, 0, -0.01], [0, -5.69, 0], [0.02, 0, -1.01]]}], "infrared_active_frequencies_cm-1": [143, 195, 226, 249, 252, 287, 320, 338, 372, 427, 452, 478, 596, 745, 864], "permittivity_that_each_adds": [5.48, 0.44, 1.35, 0.7, 1.14, 1.3, 0.42, 0.95, 1.02, 0.86, 2.47, 0.36, 0.03, 0.4, 0.29], "other_optical_frequencies_cm-1": [83, 128, 161, 182, 195, 214, 242, 273, 322, 346, 390, 437, 457, 464, 498, 625, 712, 860], "highest_polar_longitudinal_frequency_cm-1": 997}, "ground_state": {"method": "r²SCAN", "program": "dft", "energy_above_hull_meV_per_atom": 21, "magnetic_order": "none"}, "notes_on_the_results": {"notes": ["Of the 17.2 that the ions add to the mean permittivity, 5.48 comes from the vibration at 143 cm⁻¹ (kinetic energy 51% Nb, 30% Sc and 19% O) and 2.47 from that at 452 cm⁻¹ (84% O and 15% Sc). The polar vibrations' mean frequency, weighted by what each adds and taken over inverse squares, is 210 cm⁻¹.", "The lowest optical vibration's kinetic energy is 91% Nb, and the highest one's 95% O.", "The structure's symmetry forbids piezoelectricity.", "The remaining notes are on the crystal's structure and ground state.", "The crystal lies 21 meV per atom above another structure of this formula, one from the Materials Project in space group P2/c."]}, "run_times": {"this_property": ["r²SCAN DFPT Γ-point phonons, permittivity and Born charges with their ground state (12 atoms, 72 k-points, further k-points of its own for the field's response): 30 s on 16 vCPUs (AMD EPYC)."]}}